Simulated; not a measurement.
{"formula": "Li3ErSb2", "space_group": "P-3m1", "property": "band gap", "method": {"name": "HSE06, without phonons or spin–orbit coupling", "program": "our DFT code", "known_error": "In our tests on six semiconductors with 4f electrons in the core, HSE06's gap was narrower than the measured one, mostly an edge of absorption, by 0.35 eV on average and by up to 0.6."}, "notes": ["Real 4f levels can lie within the gap, and absorb light below it.", "Spin–orbit coupling, which is left out, may narrow this gap.", "The remaining notes are on the crystal's structure and ground state.", "Er is calculated as trivalent, with its 4f electrons held in the core, so their moment and levels are left out. Its PAW file is pslibrary's, regenerated with an added f projector that was set by agreement with VASP.", "The ground state's values with spin–orbit coupling are our DFT code's without it, plus the changes that VASP finds in r²SCAN, since our DFT code can't add it with our PAW files that hold 4f electrons in the core."], "caution": "The crystal's structure or ground state is in some doubt; see the notes after the results.", "structure": {"cell": {"a": 4.513, "c": 7.129}, "sites": [["Li", "1a", 0, 0, 0], ["Li", "2d", "1/3", "2/3", 0.1481], ["Er", "1b", 0, 0, 0.5], ["Sb", "2d", "1/3", "2/3", 0.7459]], "relaxed_in": "r²SCAN", "starting_structure": "a calculated one, made by putting other elements into a structure from the Materials Project or the Crystallography Open Database and relaxing it with the learned potential PET-OMat"}, "values": {"band_gap_eV": 0.16, "gap_type": "indirect", "valence_top_at": "Γ", "conduction_bottom_at": "L", "least_direct_gap_eV": 1.4, "least_direct_gap_at": "Γ", "band_gap_with_spin_orbit_eV": null}, "ground_state": {"method": "r²SCAN", "program": "our DFT code", "energy_above_hull_meV_per_atom": 0, "band_gap_eV": 0.0, "band_gap_with_spin_orbit_eV": 0.0, "magnetic_order_without_4f_moments": "none"}, "notes_on_the_results": {"notes": ["The gap with spin–orbit coupling isn't calculated, since our PAW files with 4f electrons in the core are only scalar-relativistic. The change that VASP finds in the ground state's gap can't stand in for it, since that gap is closed or may be inverted.", "The remaining notes are on the crystal's structure and ground state.", "The ground state's bands, in r²SCAN, touch or overlap only slightly, and that functional can close a real gap."]}, "run_times": {"this_property": ["Our DFT code, HSE06 single point with band energies (6 atoms, 144 k-points, bands at 3 k-points): 86 s on 16 vCPUs (Intel Xeon)."]}}